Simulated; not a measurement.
{"formula": "Co2Sn3Te3", "space_group": "R-3", "property": "refractive index and optical absorption", "method": {"name": "r²SCAN by independent particles, moved to HSE06's gap, without excitons, local fields, phonons or spin–orbit coupling", "program": "dft", "known_error": "In our tests on 54 crystals with direct gaps over 1.2 eV, it missed the refractive index measured below the gap by 3% on average, while Abbe numbers were about a quarter too high, and absorption near the edge was often only half the measured."}, "notes": ["The onsets share the error of HSE06's gap. In our tests on eight compounds of Cr, Fe, Co or Ni without moments, HSE06's gap was always wider than the measured one, by 0.5 to 2.3 eV, about as much as it lay above plain r²SCAN's."], "caution": "Some of these results are doubtful; see the notes after them.", "values": {"refractive_index_at_long_wavelengths": 4.39, "electronic_permittivity": 19.3, "refractive_index_at_589_nm": 5.61, "refractive_index_at_589_nm_by_polarisation": {"across c": 5.58, "along c": 5.66}, "birefringence_at_long_wavelengths": 0.034, "birefringence_at_589_nm": 0.08, "abbe_number": null, "onset_of_direct_absorption_at_1_per_μm_eV": 1.19, "onset_above_band_gap_eV": 0.12, "onset_of_direct_absorption_at_10_per_μm_eV": 1.62, "direct_absorption_at_589_nm_per_μm": 46, "efficiency_of_an_ideal_solar_cell_0.5_μm_thick_by_direct_absorption_percent": 28.6}, "structure": {"cell": {"a": 12.929, "c": 15.806}, "sites": [["Co", "6c", 0, 0, 0.2478], ["Co", "18f", 0.0007, 0.4986, 0.7538], ["Sn", "18f", 0.0047, 0.1635, 0.661], ["Sn", "18f", 0.0508, 0.2687, 0.9483], ["Te", "18f", 0.0115, 0.8376, 0.8341], ["Te", "18f", 0.0558, 0.4505, 0.1049]], "relaxed_in": "r²SCAN", "starting_structure": "a calculated one from the Materials Project"}, "ground_state": {"method": "r²SCAN", "program": "dft", "energy_above_hull_meV_per_atom": 0, "magnetic_order": "none"}, "notes_on_the_results": {"notes": ["Every transition is moved up by 0.35 eV, which makes the least direct gap 1.09 eV, as in HSE06. The band gap in HSE06 is 1.07 eV, and without phonons nothing is absorbed between the two.", "The transition across r²SCAN's least direct gap, at Γ, is allowed: its Kane energy 2|p|²/m is 1.74 eV, as a mean over polarisations (2.6 across c and 0.00 along c). That is summed over the 2 transitions within about 0.03 eV of the lowest.", "Up to 8 eV, the mean ε₂, smoothed, has a peak of 28 at 2.5 eV.", "Light of 589 nm lies above the direct gap, so the index there is the real part of a complex one, which we haven't tested and which can change fast with the wavelength. The mean index doesn't rise from 656 nm to 486, where it is 5.80 and 4.78, so it has no Abbe number.", "Sunlight (AM1.5G) offers 44.9 mA/cm² above the band gap of 1.07 eV, of which a film 500 nm thick on a mirror, with no reflection at its front, absorbs 40.2. With only the radiative loss of a perfect absorber with that gap, a film's efficiency would be 28.6%.", "Spin–orbit coupling, which is left out, narrows the least direct gap by 0.05 eV, and may move the onsets by as much.", "The remaining notes are on the crystal's structure and ground state.", "Without spin–orbit coupling, a narrow gap in r²SCAN of a compound of Sb, Te, Hg or Tl can be too wide as well as too narrow."]}, "run_times": {"this_property": ["HSE06 single point with band energies (32 atoms, 2×2×2 k-mesh, bands at 5 k-points): 42 s on 32 vCPUs (AMD EPYC).", "HSE06 single point (32 atoms, 2×2×2 k-mesh): 5.3 min on 16 vCPUs (Intel Xeon).", "r²SCAN single point with independent-particle optics, 2 runs (32 atoms, 54 k-points): 51 s (1 k-point for the optics, 87 empty bands) and 51 min (180 empty bands) on 16 vCPUs (AMD EPYC).", "Together these used 15 vCPU-hours."]}}